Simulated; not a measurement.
{"material": "amorphous Zr₁O₁.₇₁N₀.₁₉ on 3C-SiC", "family": "amorphous insulators on silicon, germanium and other cubic channels", "design": {"channel": "3C-SiC", "host": "Zr", "guest": null, "share": 0.2, "nitrogen": 0.1}, "what": "band alignment of amorphous Zr₁O₁.₇₁N₀.₁₉ and 3C-SiC(001), as the mean of 10 stacks", "method": "A stack is periodic, with two abrupt interfaces on 3C-SiC(001), and has no native oxide, interlayer, hydrogen or fixed charge. Both of the channel's faces end in Si. The insulator has just enough extra anions to take the electrons of the faces' cut bonds. The insulator was melted and quenched between the faces by the learned potential PET-MAD, with every mass set to 25 u, under restraints that keep the channel whole, its back bonds free of anions, the anions apart and the film unpolarised. Then r²SCAN relaxed it for up to about eight steps at one k-point, with the channel's inner planes held, and lined up the two sides by the potentials at their atoms. The insulator's edges are medians over 6 cells of the glass alone, which PET-MAD quenched and r²SCAN relaxed. They are from PBE0 with 1/ε∞ of exact exchange, in one snapshot of PET-MAD's zero-point and 300 K vibrations. The channel's edges are HSE06's at r²SCAN's lattice, with the valence edge raised as spin–orbit coupling raises r²SCAN's. The code is our DFT code, but for the channel's lattice and spin–orbit shift and the glass's ε∞, which are VASP's. The optical permittivity is from r²SCAN in VASP.", "check_against_measurements": {"summary": "This method failed its check, against internal photoemission from one group on 12 channels and photoemission from seven groups on silicon. Between channels, a change in the insulator's conduction edge over the channel's valence edge was 0.68 eV off (root mean square), where 0.5 was allowed and predicting no change gives 0.70. A change of insulator was 0.69 eV off for electrons, against 0.64, and 0.87 for holes, against 0.92. Without silica, both were about twice as far off as predicting no change. Against internal photoemission, the conduction edges of insulators other than silica lay 0.5 eV too low on silicon, on average, and 0.5 eV too high on germanium. Barriers for holes were 0.7 eV too high on average, and Al₂O₃'s and HfO₂'s on silicon 0.9 to 2.3 eV too high. Nine of the alloy channels weren't compared, SiGe among them. The channel's gap, which the barrier for electrons subtracts, is unchecked, as are the density, the permittivity and the bonds.", "properties": {}}, "caveats": ["The potential feels no long-range field, and it sets where the ions near the interface end up, and so the interface's dipole. Melting eight pairs again in r²SCAN moved their mean barriers by up to 0.7 eV, and the standard errors leave that out.", "A stack has a gap if r²SCAN gives it over 0.3 eV at its one k-point. The others are averaged in, and the mean is unsound if they are the majority.", "By our own rule, a cell is partly crystallised if its cations' strongest Bragg peak is over half a perfect crystal's. Glassy ones have 0.15 to 0.4 of it, and some lie between.", "The hybrid's gaps of these glasses can miss those of real films by about 2 eV either way. Silica's is 9.9 eV against a measured 8.9 (Afanas'ev and Stesmans, 2000)."], "percent_of_stacks_with_a_gap": 100.0, "channel_gap_ev": 2.221, "values": {"electron_barrier_ev": 1.655, "hole_barrier_ev": 0.86, "insulator_gap_ev": 4.736, "density_g_cm3": 5.186, "optical_permittivity": 4.748}, "standard_errors_of_sampling": {"electron_barrier_ev": 0.136, "hole_barrier_ev": 0.149, "insulator_gap_ev": 0.108, "density_g_cm3": 0.04, "optical_permittivity": 0.043}, "standard_deviation_between_stacks_ev": 0.404, "with_the_glass_edges_from": {"r2scan": {"electron_barrier_ev": 1.336, "hole_barrier_ev": 0.165}, "hse06": {"electron_barrier_ev": 1.67, "hole_barrier_ev": 0.739}, "dielectric_dependent_pbe0_at_rest": {"electron_barrier_ev": 1.895, "hole_barrier_ev": 0.934}}, "partly_crystallised_but_counted_with_the_rest": {"stacks": "0 of 10", "cells_of_the_glass": "0 of 6"}, "definitions": "The barrier for holes is the channel's valence edge less the insulator's, and that for electrons is the insulator's conduction edge less the channel's. By our own rule, the glass's valence edge passes over one filled level for every 20 anions, which in oxides usually puts it 0.2 to 0.7 eV under the highest, and with nitrogen can put it further. Its conduction edge passes over up to as many empty levels that are spread over fewer than ten atoms.", "run_times": ["r²SCAN and HSE06 on the channel's crystal in our DFT code (8 atoms): 9 s on 16 vCPUs (AMD EPYC).", "melt, quench and vibrations of the glass with PET-MAD, 6 runs (99 atoms): 1,173 to 2,043 s each on 4 vCPUs (AMD EPYC, Intel Xeon).", "r²SCAN relaxation of the glass in our DFT code, 6 runs (99 atoms): 108 to 392 s each on 16 vCPUs (AMD EPYC).", "levels of the glass in our DFT code, once with HSE06 and twice with dielectric-dependent PBE0, 6 runs (99 atoms): 217 to 528 s each on 16 vCPUs (AMD EPYC, Intel Xeon).", "melt and quench of the insulator on the channel with PET-MAD, 10 runs (230 atoms): 842 to 1,362 s each on 16 vCPUs (AMD EPYC).", "r²SCAN relaxation of the stack in our DFT code, 10 runs (230 atoms): 89 to 198 s each on 16 vCPUs (AMD EPYC, Intel Xeon)."]}